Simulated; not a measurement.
{"formula": "SrPtSi2", "space_group": "R-3m", "property": "Bader charges", "method": {"name": "r²SCAN, with Bader's analysis of the density", "program": "our DFT code", "known_error": "In our tests on over 100 crystals, our DFT code's and VASP's mean charges of an element differed by 0.01 e in the median, and by about 0.3 e at most, in perchlorates, where our DFT code's match a calculation with all the electrons."}, "notes": ["A Bader charge is not an oxidation state: in a salt it's usually smaller, and in an alloy it also counts how the atoms share the space.", "Our own script averages the atoms' charges, and gives any maximum of the density on a bond between two like atoms of a non-metal or metalloid to those atoms.", "Electrons between the atoms, as in an electride, count as an atom's unless the density has a maximum there.", "The values leave out spin–orbit coupling."], "structure": {"cell": {"a": 4.107, "c": 16.993}, "sites": [["Sr", "3a", 0, 0, 0], ["Pt", "3b", 0, 0, 0.5], ["Si", "6c", 0, 0, 0.2091]], "relaxed_in": "r²SCAN", "starting_structure": "a calculated one from the Alexandria database"}, "values": {"mean_charges_e": {"Sr": 1.37, "Pt": -1.85, "Si": 0.24}, "mean_basin_volumes_Å3": {"Sr": 19.2, "Pt": 26.4, "Si": 18.6}}, "ground_state": {"method": "r²SCAN", "program": "our DFT code", "energy_above_hull_meV_per_atom": 58, "magnetic_order": "none"}, "notes_on_the_results": {"notes": ["The remaining notes are on the crystal's structure and ground state.", "The crystal's relaxation began in space group C2/m with 4 atoms in the primitive cell, and ended within 0.03 Å of the higher symmetry of space group R-3m.", "Another structure of this formula, one from Alexandria in space group Cmcm, lies 45 meV per atom below the crystal."]}, "run_times": {"this_property": ["Our DFT code, r²SCAN single point with Bader charges (4 atoms, 2,916 k-points): 14 s on 4 vCPUs (Intel Xeon)."]}}